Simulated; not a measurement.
{"formula": "TaNbInC", "space_group": "P-6m2", "property": "plasma frequency and Fermi velocity", "method": {"name": "r²SCAN", "program": "The DFT code and BoltzTraP2 26.3.1", "known_error": "In our tests on 28 metals, its plasma frequencies missed the measured ones by 13% in the median and were mostly too high, most of all in the magnets Fe and FeSn, at 1.7 and 2.6 times the measured."}, "notes": ["BoltzTraP2 interpolated the bands from 340 irreducible k-points. The sums over the Fermi surface are at 300 K, without spin–orbit coupling. The plasma frequency is Drude's, unscreened. All electrons are taken to have one mean free path λ, which isn't calculated. Correlations that make electrons heavier are left out."], "values": {"plasma_frequency_eV": 4.31, "rms_fermi_velocity_1e5_m_per_s": 5.26, "resistivity_times_mean_free_path_1e-16_ohm_m2": 15.1, "lowest_plasma_frequency_eV": 2.99, "highest_plasma_frequency_eV": 4.84, "resistivity_times_mean_free_path_along_best_axis_1e-16_ohm_m2": 12.5, "resistivity_times_mean_free_path_along_worst_axis_1e-16_ohm_m2": 25.7}, "structure": {"cell": {"a": 3.165, "c": 14.447}, "sites": [["Ta", "2g", 0, 0, 0.3336], ["Nb", "2h", "1/3", "2/3", 0.1677], ["In", "1a", 0, 0, 0], ["In", "1d", "1/3", "2/3", 0.5], ["C", "2i", "2/3", "1/3", 0.2519]], "relaxed_in": "r²SCAN", "starting_structure": "a calculated one from the Open Quantum Materials Database"}, "ground_state": {"method": "r²SCAN", "program": "dft", "energy_above_hull_meV_per_atom": 27, "magnetic_order": "none"}, "notes_on_the_results": {"notes": ["The plasma frequency is 4.84 eV in the ab plane and 2.99 along c, with a root mean square of 4.31. On their own k-mesh, these sums have 0.40 states per eV and atom at the Fermi level.", "The resistivity times λ is 12.5 × 10⁻¹⁶ Ω m² in the ab plane and 25.7 along c, with a harmonic mean of 15.1."]}, "run_times": {"this_property": ["r²SCAN single point with band energies, 2 runs (8 atoms, 441 k-points): 21 s (bands at 81 k-points) and 28 s (bands at 144 k-points) on 4 vCPUs (AMD EPYC).", "r²SCAN single point with band energies, 3 runs (8 atoms, 441 k-points): from 11 s to 17 s (both of those: bands at 320 k-points) on 16 vCPUs, summing to 42 s.", "BoltzTraP2, band interpolation and Boltzmann transport, 3 runs (8 atoms, 6 bands): from 7 s (81 irreducible k-points) to 8 s (340 irreducible k-points) on 4 vCPUs (AMD EPYC), summing to 22 s.", "Together these used 16 vCPU-minutes."]}}